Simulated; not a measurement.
{"formula": "CrV2O6", "space_group": "P-1", "property": "magnetic ground state among collinear orders", "method": {"name": "r²SCAN+U (U = 1 eV on Cr and 1 eV on V)", "program": "dft", "known_error": "On oxides and halides with a U in our tests, it told rightly whether a magnet has a net moment or is an antiferromagnet in 158 of 184, missed measured ordered moments by 0.3 μB on average, and gave an order to 10 of 11 that really have none. Its competing phases and elements may have used any of our builds. Put on one zero, their energies agreed within 0.13 meV per atom in nine of ten, but about one magnetic run in fifty ended in another state."}, "notes": ["The moments are spins alone, and a site's is that within a sphere whose radius is about 0.4 of its atom's shortest bond.", "A label such as V1 counts that element's sites, in the structure's order.", "In our tests on oxides, the gap in r²SCAN with a U missed measured ones by 0.5 eV on average, and was about as often too wide as too narrow."], "caution": "Some of these results are doubtful; see the notes after them.", "structure": {"cell": {"a": 5.427, "b": 6.635, "c": 6.921, "alpha": 83.67, "beta": 77.8, "gamma": 71.57}, "sites": [["Cr", "2i", 0.2466, 0.0814, 0.4172], ["V", "2i", 0.2508, 0.611, 0.2872], ["V", "2i", 0.3056, 0.1666, 0.8946], ["O", "2i", 0.0385, 0.6755, 0.1251], ["O", "2i", 0.1415, 0.8076, 0.4648], ["O", "2i", 0.2661, 0.3682, 0.3917], ["O", "2i", 0.2752, 0.0412, 0.1284], ["O", "2i", 0.3663, 0.0349, 0.6695], ["O", "2i", 0.4377, 0.3933, 0.8376]], "relaxed_in": "r²SCAN+U (U = 1 eV on Cr and 1 eV on V)", "starting_structure": "a calculated one from the Alexandria database"}, "values": {"magnetic_order": "antiferromagnetic", "kind_of_order_is_decided_in_this_method": true, "net_moment_μB_per_formula_unit": 0.0, "site_moments_μB": {"Cr": [2.37, -2.37], "V1": [0.06, -0.06], "V2": [0.74, -0.74], "O4": [0.05, -0.05], "O5": [0.04, -0.04]}, "list_of_orders": [{"order": "the ground state's order (spins opposed in none of the V2–V2 pairs at 3.02 Å, none of the Cr–Cr pairs at 3.15 Å, none of the Cr–V2 pairs at 3.56 Å and all of the V2–V2 pairs at 4.77 Å)", "energy_meV_per_magnetic_atom": -4.6}, {"order": "parallel spins", "energy_meV_per_magnetic_atom": 0}, {"order": "spins opposed in none of the V2–V2 pairs at 3.02 Å, all of the Cr–Cr pairs at 3.15 Å, none of the Cr–V2 pairs at 3.56 Å and none of the V2–V2 pairs at 4.77 Å", "energy_meV_per_magnetic_atom": 1.7}, {"order": "spins opposed in all of the V2–V2 pairs at 3.02 Å, none of the Cr–Cr pairs at 3.15 Å, all of the Cr–V2 pairs at 3.56 Å and none of the V2–V2 pairs at 4.77 Å", "energy_meV_per_magnetic_atom": 3.7}]}, "ground_state": {"method": "r²SCAN+U", "program": "dft", "energy_above_hull_meV_per_atom": 58}, "notes_on_the_results": {"notes": ["By their coarse meshes of k-points, the list's energies can be several meV off.", "Another structure of this formula, one built by analogy with a form of CrTa₂O₆, in space group Pc, lies 28 meV per atom below the crystal.", "Spins are parallel out to 4.46 Å, and opposed in all of the V2–V2 pairs at 4.77 Å and in none of the Cr–V2 pairs at 4.79 Å. The spins form (010) layers 1.6 to 4.7 Å apart, two up and two down. The pairs that O bridges at over 140° are Cr–O–V at 3.56 Å (143°), all parallel.", "This is the lowest state found from 33 collinear starts. The list's distances and energies, per magnetic atom, are from rougher runs with fewer k-points, on the structure relaxed from parallel spins. With the full k-points, and relaxed only where that promised a gain, this state lies 4.6 meV per magnetic atom below parallel spins. Relaxing this order promised next to no gain, so its structure is the one to which the parallel start relaxed. The list leaves out further states, from +1.9 up. The atoms that count as magnetic here are all of the Cr and half of the V.", "The electrons with a U may settle in several states, and this is the lowest that a search found in this cell."]}}